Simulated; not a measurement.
{"formula": "C10H22N4S2", "space_group": "P2_1/c", "property": "refractive index and optical absorption", "method": {"name": "r²SCAN+rVV10 by independent particles, moved to HSE06's gap, without excitons, local fields, phonons or spin–orbit coupling", "program": "dft", "known_error": "In our tests on three crystals of molecules or rare-gas atoms the refractive index was 6 to 9% too high, partly because their relaxed cells are denser than the measured ones."}, "notes": ["Local fields, which are strong in a molecule or a molecular ion, would lower the index most along its bonds, and can halve the birefringence.", "The onsets rest on HSE06's gap, which is too narrow in such crystals, and leave out excitons, which lower a real edge and so take back much of that error, or reverse it. In our two tests, that gap lay 0.3 and 0.4 eV above the measured edge of absorption.", "Coordinates of k are in the reciprocal axes of the conventional cell.", "The remaining notes are on the crystal's structure and ground state.", "In a crystal of molecules, the gap in r²SCAN+rVV10 was typically 35 to 45% narrower than by G₀W₀ in our tests."], "structure": {"cell": {"a": 8.872, "b": 7.723, "c": 12.696, "beta": 125.59}, "sites": [["C", "4e", 0.0398, 0.0799, 0.4902], ["C", "4e", 0.136, 0.537, 0.6997], ["C", "4e", 0.3083, 0.2473, 0.5503], ["C", "4e", 0.3228, 0.0736, 0.7168], ["C", "4e", 0.3268, 0.5671, 0.0461], ["H", "4e", -0.002, 0.198, 0.5139], ["H", "4e", 0.0011, 0.089, 0.3916], ["H", "4e", 0.2476, 0.253, 0.4471], ["H", "4e", 0.2538, 0.174, 0.7346], ["H", "4e", 0.2562, 0.1455, 0.0764], ["H", "4e", 0.2682, 0.5631, 0.9433], ["H", "4e", 0.2914, 0.6878, 0.0711], ["H", "4e", 0.2936, 0.5538, 0.2375], ["H", "4e", 0.4591, 0.2471, 0.6091], ["H", "4e", 0.4718, 0.0951, 0.7721], ["H", "4e", 0.4766, 0.5496, 0.1053], ["N", "4e", 0.2486, 0.0808, 0.5764], ["N", "4e", 0.2541, 0.6308, 0.7182], ["S", "4e", 0.0238, 0.5954, 0.3228]], "relaxed_in": "r²SCAN+rVV10", "starting_structure": "a measured one from the Crystallography Open Database"}, "values": {"refractive_index_at_long_wavelengths": 1.67, "electronic_permittivity": 2.79, "refractive_index_at_589_nm": 1.7, "refractive_index_at_589_nm_by_polarisation": {"at 25° from c": 1.59, "along b": 1.71, "at 10° from a": 1.78}, "birefringence_at_long_wavelengths": 0.17, "birefringence_at_589_nm": 0.189, "abbe_number": 35, "onset_of_direct_absorption_at_1_per_μm_eV": 5.44, "onset_above_band_gap_eV": 0.12, "onset_of_direct_absorption_at_10_per_μm_eV": 5.77, "direct_absorption_at_589_nm_per_μm": 0, "efficiency_of_an_ideal_solar_cell_0.5_μm_thick_by_direct_absorption_percent": 0.0}, "ground_state": {"method": "r²SCAN+rVV10", "program": "dft", "energy_above_hull_meV_per_atom": 170, "magnetic_order": "none"}, "notes_on_the_results": {"notes": ["Every transition is moved up by 0.86 eV, which makes the least direct gap 5.33 eV, as in HSE06. That is also its band gap, to within 0.02 eV.", "The transition across r²SCAN+rVV10's least direct gap, at a point near k = (0.28, 0, −0.01), is weak: its Kane energy 2|p|²/m is 0.14 eV, as a mean over polarisations. The first transition at that point whose mean Kane energy is 1 eV or more lies 0.85 eV higher.", "Some polarisation reaches 1 per μm at 5.34 eV, and at 5.49 eV all of them do, a spread of 0.15 eV. The first polarisation lies at 25° from c and the last perpendicular to the ab plane, 59° apart.", "Up to 12 eV, the mean ε₂, smoothed by 0.1 eV, has a peak of 5.3 at 6.7 eV.", "The remaining notes are on the crystal's structure and ground state.", "Its volume ends 5% smaller than in the measured structure from which it began. The calculation leaves out thermal and zero-point expansion."]}, "run_times": {"this_property": ["HSE06 single point with band energies (76 atoms, 8 k-points, bands at 5 k-points): 14 s on 32 vCPUs (AMD EPYC).", "r²SCAN+rVV10 single point with independent-particle optics (76 atoms, 24 k-points, 12-point k-mesh for the optics, 270 bands, k·p interpolation between the k-points): 31 s on 16 vCPUs (AMD EPYC).", "r²SCAN+rVV10 single point with independent-particle optics (76 atoms, 24 k-points, 1 k-point for the optics, 112 empty bands): 20 s on 16 vCPUs (AMD EPYC).", "Together these used 21 vCPU-minutes."]}}